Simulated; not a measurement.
{"formula": "Y2Ag3Cd3", "space_group": "R3m", "property": "optical response and colour of a metal", "method": {"name": "r²SCAN", "program": "dft", "known_error": "In our tests on 21 metals, its reflectance near 633 nm missed the measured one by 4 percentage points in the median, but by 19 to 28 in copper, TiN and AuAl₂, and in an earlier test by 38 in VN."}, "notes": ["The spectrum is that of independent particles, without local fields or spin–orbit coupling. The free electrons' damping isn't calculated, but taken as 0.1 eV. The transitions between bands are smeared by 0.1 eV, and their lifetimes, which would smooth peaks and dips, are left out.", "A reflectance is a flat surface's at normal incidence, and the colour is that of its mirror reflection in daylight. They and ε are means over polarisations. The film is free-standing and has that mean ε, and the sunlight is AM1.5G. The sphere is far smaller than the wavelength, and a value for a range is a mean over photon energy. The dip is the lowest clear local minimum from 390 to 750 nm, and its place is only rough.", "r²SCAN puts the filled d bands of Ag too high, so any transitions from them begin too low, in a true metal by some tenths of an eV.", "The lowest plasmon is taken as the first energy at which ε₁ rises through zero with an ε₂ under 2, or under 5 if that zero is sharp. The strongest peak of energy loss can lie far higher. Over 8 eV ε₁ often grazes zero, so the plasmon can be many eV wide, and another zero could have counted. Its energy hasn't been tested against measurement."], "values": {"unscreened_plasma_energy_of_free_electrons_eV": 4.43, "least_unscreened_plasma_energy_over_polarisations_eV": 4.36, "polarisation_of_plasmon_and_onset": "none, as they are those of the mean ε", "lowest_plasmon_eV": 10.62, "interband_onset_eV": null, "reflectance_percent": {"450 nm": 41, "550 nm": 43, "633 nm": 62, "650 nm": 64}, "permittivity_at_633_nm": {"ε1": -7.2, "ε2": 9.0}, "dip_in_reflectance": {"wavelength_nm": 520, "reflectance_percent": 39}, "interband_ε2": {"0.5 eV": 52, "0.75 eV": 40, "1 eV": 27, "1.25 eV": 21, "1.5 eV": 16, "2 eV": 8.2, "3 eV": 11, "5 eV": 9.0}, "plasmonic_quality_−ε1/ε2_at_633_nm": 0.8, "colour_CIELAB": {"L*": 74, "a*": 12, "b*": 6, "C*": 13}, "sunlight_absorbed_by_an_opaque_piece_percent": 39, "daylight_through_a_10_nm_film_percent": 45, "width_of_hyperbolic_range_eV": 0.0, "absorption_of_a_small_sphere_in_water_um2_per_um3": {"400 to 700 nm": 24, "700 to 1350 nm": 6.1}, "mean_interband_ε2_from_800_to_2500_nm": 30}, "structure": {"cell": {"a": 4.938, "c": 24.186}, "sites": [["Y", "3a", 0, 0, 0], ["Y", "3a", 0, 0, 0.4947], ["Ag", "3a", 0, 0, 0.1238], ["Ag", "3a", 0, 0, 0.3708], ["Ag", "3a", 0, 0, 0.8731], ["Cd", "3a", 0, 0, 0.2462], ["Cd", "3a", 0, 0, 0.6216], ["Cd", "3a", 0, 0, 0.7484]], "relaxed_in": "r²SCAN", "starting_structure": "a calculated one from the Alexandria database"}, "ground_state": {"method": "r²SCAN", "program": "dft", "energy_above_hull_meV_per_atom": 2, "magnetic_order": "none"}, "notes_on_the_results": {"notes": ["The free electrons' plasma energy is 4.43 eV (4.4 across c and 4.6 along c). The mean ε₁ first rises through zero at 2.35 eV, but with an ε₂ of 8.2 that is too damped to count as a plasmon. The lowest zero that is sharp, or has little loss, is the plasmon at 10.62 eV.", "Up to 8 eV, the mean ε₂ of the transitions between bands has local peaks of 11 at 3.1 eV, 9.0 at 5.0 eV and 3.3 at 7.6 eV. It is already over 1 at 0.3 eV, the lowest energy that is looked at, so no onset is given. A clear window, in which it stays under 1 just above the plasmon, is looked for only where the plasmon lies under 5 eV.", "Between 0.5 and 5 eV, a small sphere of it in water absorbs with its most prominent peak at 2.24 eV, where its cross-section for each volume is 29 μm² per μm³ and ε is −1.9 + 7.3i. By 5 eV that cross-section has risen further, to 56. The sphere's plasmon needs ε₁ near −3.5 and a small ε₂.", "From 3.05 eV to 3.12 eV, ε₁ is negative for one polarisation and positive for another. But to count as hyperbolic it has to be larger in size than ε₂ in both, and no such range is 0.05 eV wide. Within that stretch it comes nearest at 3.10 eV, where ε is −0.20 + 11i across c and 0.20 + 11i along c."]}, "run_times": {"this_property": ["r²SCAN single point with independent-particle optics (8 atoms, 392 k-points, 130 bands, k·p interpolation between the k-points): 2.0 min on 4 vCPUs (Intel Xeon)."]}}